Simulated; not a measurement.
{"formula": "CuAu6", "space_group": "R-3m", "property": "optical response and colour of a metal", "method": {"name": "r²SCAN", "program": "dft", "known_error": "In our tests on 21 metals, its reflectance near 633 nm missed the measured one by 4 percentage points in the median, but by 19 to 28 in copper, TiN and AuAl₂, and in an earlier test by 38 in VN."}, "notes": ["The spectrum is that of independent particles, without local fields or spin–orbit coupling. The free electrons' damping isn't calculated, but taken as 0.1 eV. The transitions between bands are smeared by 0.1 eV, and their lifetimes, which would smooth peaks and dips, are left out.", "A reflectance is a flat surface's at normal incidence, and the colour is that of its mirror reflection in daylight. They and ε are means over polarisations. The film is free-standing and has that mean ε, and the sunlight is AM1.5G. The sphere is far smaller than the wavelength, and a value for a range is a mean over photon energy.", "r²SCAN puts the filled d bands of Au too high, so any transitions from them begin too low, in a true metal by some tenths of an eV.", "The lowest plasmon is taken as the first energy at which ε₁ rises through zero with an ε₂ under 2, or under 5 if that zero is sharp."], "values": {"unscreened_plasma_energy_of_free_electrons_eV": 8.68, "least_unscreened_plasma_energy_over_polarisations_eV": 8.6, "polarisation_of_plasmon_and_onset": "none, as they are those of the mean ε", "lowest_plasmon_eV": null, "interband_onset_eV": null, "reflectance_percent": {"450 nm": 52, "550 nm": 69, "633 nm": 82, "650 nm": 84}, "permittivity_at_633_nm": {"ε1": -12, "ε2": 5.2}, "interband_ε2": {"0.5 eV": 17, "0.75 eV": 4.6, "1 eV": 2.0, "1.25 eV": 1.0, "1.5 eV": 1.3, "2 eV": 4.3, "3 eV": 5.7, "5 eV": 4.5}, "plasmonic_quality_−ε1/ε2_at_633_nm": 2.4, "colour_CIELAB": {"L*": 87, "a*": 3, "b*": 16, "C*": 16}, "sunlight_absorbed_by_an_opaque_piece_percent": 18, "daylight_through_a_10_nm_film_percent": 48, "width_of_hyperbolic_range_eV": 0.0, "absorption_of_a_small_sphere_in_water_um2_per_um3": {"400 to 700 nm": 34, "700 to 1350 nm": 0.99}, "mean_interband_ε2_from_800_to_2500_nm": 3.6}, "structure": {"cell": {"a": 4.564, "c": 19.63}, "sites": [["Cu", "3a", 0, 0, 0], ["Au", "6c", 0, 0, 0.1391], ["Au", "6c", 0, 0, 0.2882], ["Au", "6c", 0, 0, 0.4279]], "relaxed_in": "r²SCAN", "starting_structure": "a calculated one from the Alexandria database"}, "ground_state": {"method": "r²SCAN", "program": "dft", "energy_above_hull_meV_per_atom": 44, "magnetic_order": "none"}, "notes_on_the_results": {"notes": ["The free electrons' plasma energy is 8.68 eV (8.7 across c and 8.6 along c). The mean ε₁ first rises through zero at 4.86 eV, but with an ε₂ of 4.7 that is too damped to count as a plasmon. With such a loss a zero counts only if its width is under a fifth of its energy, and this one's width is more than that energy. The mean ε has no plasmon up to 22 eV.", "Up to 8 eV, the mean ε₂ of the transitions between bands has a local peak of 6.0 at 3.8 eV. It is already over 1 at 0.3 eV, the lowest energy that is looked at, so no onset is given.", "The absorption of a small sphere of it in water has no strong, clear peak between 0.5 and 5 eV, but rises to 71 μm² per μm³ by 5 eV. The sphere's plasmon needs ε₁ near −3.5 and a small ε₂.", "From 4.75 eV to 4.89 eV, ε₁ is negative for one polarisation and positive for another. But to count as hyperbolic it has to be larger in size than ε₂ in both, and no such range is 0.05 eV wide. Within that stretch it comes nearest at 4.83 eV, where ε is −0.10 + 4.7i across c and 0.09 + 4.7i along c."]}, "run_times": {"this_property": ["r²SCAN single point with independent-particle optics (7 atoms, 500 k-points, 104 bands, k·p interpolation between the k-points): 73 s on 4 vCPUs (AMD EPYC)."]}}